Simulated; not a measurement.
{"formula": "MgMn2S4", "space_group": "Imma", "property": "effective masses", "method": {"name": "r²SCAN without spin–orbit coupling or phonons, as the bare bands' conductivity masses, averaged over each edge's carriers at 300 K", "program": "The DFT code and BoltzTraP2 26.3.1", "known_error": "We have no test on magnets, whose masses depend strongly on the functional."}, "notes": ["A carrier's mass is the harmonic mean over directions.", "The distance to the next band is the least at one k-point, among the states within 0.1 eV of the edge.", "The moments are held in their order, which a real crystal may have lost at 300 K. Another order, even of nearly the same energy, can halve or double a heavy mass.", "The remaining notes are on the crystal's structure and ground state.", "r²SCAN can choose the wrong magnetic order, or give one to a crystal that really has none."], "caution": "Some of these results are doubtful; see the notes after them.", "structure": {"cell": {"a": 7.069, "b": 7.352, "c": 10.174}, "sites": [["Mg", "4a", 0, 0, 0], ["Mn", "4b", 0, 0, 0.5], ["Mn", "4c", 0.25, 0.25, 0.25], ["S", "8h", 0, 0.0316, 0.2507], ["S", "8i", 0.2489, 0.25, 0.4839]], "relaxed_in": "r²SCAN", "starting_structure": "a calculated one from the Materials Project"}, "values": {"electron_mass_mₑ": 0.83, "electron_masses_by_direction_mₑ": {"along a": 0.49, "along b": 0.94, "along c": 1.9}, "electron_density_of_states_mass_mₑ": 1.4, "effective_density_of_conduction_states_at_300_K_per_cm3": 4e+19, "distance_to_the_next_conduction_band_of_its_spin_eV": 0.0, "hole_mass_mₑ": 1.0, "hole_masses_by_direction_mₑ": {"along a": 0.69, "along b": 0.71, "along c": 34}, "hole_density_of_states_mass_mₑ": 1.6, "effective_density_of_valence_states_at_300_K_per_cm3": 5.2e+19, "distance_to_the_next_valence_band_of_its_spin_eV": 0.02}, "ground_state": {"method": "r²SCAN", "program": "dft", "energy_above_hull_meV_per_atom": 42, "magnetic_order": "antiferromagnetic"}, "notes_on_the_results": {"notes": ["Two bands of one spin meet at the conduction bottom.", "The gap of these bands, 0.13 eV, is well under HSE06's, 0.73, but HSE06 can overstate the gaps of such compounds, so either may be the nearer.", "The real crystal may be a metal, without these band edges.", "The magnetic cell is twice as large as the crystal's primitive cell. That folds the bands, so the next band can be the same one, brought from another wavevector.", "The remaining notes are on the crystal's structure and ground state.", "The crystal's relaxation began in space group C2/m with 14 atoms in the primitive cell, and ended within 0.03 Å of the higher symmetry of space group Imma.", "Learned potentials relaxed some other structures of this formula and put them higher, and DFT didn't calculate them, so one may still be lower.", "In its magnetic order, a distortion shifts atoms by up to 0.05 Å, which is averaged out in the structure that is given.", "Calculated moments can open a gap as narrow as this crystal's in one that is really a metal, as r²SCAN's do in TaSe₂, though a real gap may also be wider."]}, "run_times": {"this_property": ["r²SCAN single point with band energies, 6 runs (28 atoms, 192 k-points, spin-polarised): from 3.0 min (bands at 33 k-points) to 13 min (bands at 320 k-points) on 16 vCPUs, summing to 48 min.", "BoltzTraP2, band interpolation and Boltzmann transport (28 atoms, 12 bands, 613 irreducible k-points): 16 s on 4 vCPUs (AMD EPYC).", "Together these used 13 vCPU-hours."]}}